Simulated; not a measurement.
{"formula": "Ba2CaS2I2", "space_group": "I4/mmm", "property": "refractive index and optical absorption", "method": {"name": "r²SCAN+rVV10 by independent particles, moved to HSE06's gap, without excitons, local fields, phonons or spin–orbit coupling", "program": "dft", "known_error": "In our tests on 54 crystals with direct gaps over 1.2 eV, it missed the refractive index measured below the gap by 3% on average, while Abbe numbers were about a quarter too high, and absorption near the edge was often only half the measured."}, "notes": ["If p, d or f levels of I form a band edge, spin–orbit coupling mixes them, which can brighten a weak or forbidden transition, though not one that parity forbids, and can shrink the spread between polarisations.", "The onsets share the error of HSE06's gap. In our tests on 150 semiconductors to which it gave 1 to 4 eV, HSE06 missed the measured gap by 0.3 eV on average, and was up to about 1 eV too narrow in ionic ones.", "Coordinates of k are in the reciprocal axes of the conventional cell.", "The remaining notes are on the crystal's structure and ground state.", "The gap in r²SCAN+rVV10 is typically 20 to 30% too narrow, by our tests."], "structure": {"cell": {"a": 5.276, "c": 17.402}, "sites": [["Ba", "4e", 0, 0, 0.3891], ["Ca", "2a", 0, 0, 0], ["S", "4c", 0, 0.5, 0], ["I", "4e", 0, 0, 0.1846]], "relaxed_in": "r²SCAN+rVV10", "starting_structure": "a calculated one from the Alexandria database"}, "values": {"refractive_index_at_long_wavelengths": 2.07, "electronic_permittivity": 4.27, "refractive_index_at_589_nm": 2.14, "refractive_index_at_589_nm_by_polarisation": {"across c": 2.14, "along c": 2.15}, "birefringence_at_long_wavelengths": 0.014, "birefringence_at_589_nm": 0.014, "abbe_number": 20, "onset_of_direct_absorption_at_1_per_μm_eV": 3.9, "onset_above_band_gap_eV": 0.08, "onset_of_direct_absorption_at_10_per_μm_eV": 4.7, "direct_absorption_at_589_nm_per_μm": 0, "efficiency_of_an_ideal_solar_cell_0.5_μm_thick_by_direct_absorption_percent": 0.1}, "ground_state": {"method": "r²SCAN+rVV10", "program": "dft", "energy_above_hull_meV_per_atom": 52, "magnetic_order": "none"}, "notes_on_the_results": {"notes": ["Every transition is moved up by 0.59 eV, which makes the least direct gap 3.84 eV, as in HSE06. That is also its band gap, to within 0.02 eV.", "The transition across r²SCAN+rVV10's least direct gap, at the zone-boundary point k = (0, 0, 1), is weak: its Kane energy 2|p|²/m is 0.12 eV, as a mean over polarisations (0.19 across c and 0.00 along c). Several states lie at each end, and the Kane energy is summed over those at one end. The first transition at that point whose mean Kane energy is 1 eV or more lies 0.12 eV higher.", "Some polarisation reaches 1 per μm at 3.89 eV, and at 4.62 eV all of them do, a spread of 0.74 eV. By axis, it is first reached at 3.89 eV across c and 4.62 eV along c.", "Up to 11 eV, the mean ε₂, smoothed by 0.1 eV, has a peak of 8.6 at 6.6 eV.", "Spin–orbit coupling, which is left out, narrows the band gap by 0.07 eV, but hardly changes the least direct one."]}, "run_times": {"this_property": ["HSE06 single point with band energies (7 atoms, 32 k-points, bands at 2 k-points): 16 s on 16 vCPUs (Intel Xeon).", "r²SCAN+rVV10 single point with independent-particle optics (7 atoms, 64 k-points, 95 bands, k·p interpolation between the k-points): 51 s on 4 vCPUs (Intel Xeon).", "r²SCAN+rVV10 single point with independent-particle optics (7 atoms, 64 k-points, 1 k-point for the optics, 33 empty bands): 23 s on 4 vCPUs (Intel Xeon).", "Together these used 9.2 vCPU-minutes."]}}